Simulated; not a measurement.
{"formula": "Hf4N", "space_group": "Pm-3m", "property": "orbital make-up of the electronic states", "method": {"name": "r²SCAN, with Löwdin's projections of the states", "program": "our DFT code", "known_error": "In our tests on 61 crystals, our DFT code and VASP agreed within 0.05 eV on a centre and 1 point on a share nine times in ten, but another choice of orbitals often changes a share by 10 to 60% of itself, and typically moves a centre by 0.1 eV, or by 0.3 for an early metal's d and 0.7 for a metal's p."}, "notes": ["Our DFT code projects the states on free atoms' orbitals, made orthogonal by Löwdin's method, and our own script averages over energy, so counts and shares are approximate.", "A shell's centre is the mean energy of the middle 80% of its filled states, over all its element's atoms, and its marks are the means around their 10% and 90% points. Its count includes its share of the bonds, so a formally empty shell has one too.", "What a shell has below the lowest energy that is counted, as in the 2s bands of N, O and F, is left out, so its count can be short.", "Energies are from the Fermi level, and states are counted down to −12 eV. A shell may have gaps between its marks, so its centre is a mean and needn't be a level. Weight in a distant band can pull a mark far out, and the centre too.", "Densities of states are of both spins, and are converged to about 5%, except beside narrow peaks and in dips. Those at the Fermi level are averaged over about 0.1 eV, so beside a steep edge they take in its tail.", "The rest of the states lies in shells that aren't named, such as most elements' outer s, or in no orbital, as between the atoms. Most metals' empty p shells aren't projected on, so their neighbours' counts and shares take in part of that weight.", "These states are calculated without spin–orbit coupling, which would split Hf 5d."], "structure": {"cell": {"a": 4.494}, "sites": [["Hf", "1a", 0, 0, 0], ["Hf", "3c", 0, 0.5, 0.5], ["N", "1b", 0.5, 0.5, 0.5]], "relaxed_in": "r²SCAN", "starting_structure": "a calculated one from the Alexandria database"}, "values": {"filled_shells": {"Hf 5d": {"electrons_per_atom": 2.9, "centre_eV": -1.66, "lower_mark_eV": -4.8, "upper_mark_eV": -0.3}, "N 2p": {"electrons_per_atom": 4.1, "centre_eV": -4.86, "lower_mark_eV": -6.3, "upper_mark_eV": -2.7}}, "states_at_the_fermi_level_per_eV_per_atom": 0.86, "mean_states_per_eV_per_atom_in_ranges_from_the_fermi_level": {"−1.5 to 0 eV": 0.93, "−0.3 to 0 eV": 0.92, "0 to 0.3 eV": 0.69, "0 to 1.5 eV": 0.59}, "shares_at_the_fermi_level_percent": {"Hf 5d": 79, "N 2p": 1, "the rest": 20}, "states_at_the_fermi_level_per_eV_per_atom_of_its_element": {"Hf 5d": 0.85, "N 2p": 0.042}}, "ground_state": {"method": "r²SCAN", "program": "our DFT code", "energy_above_hull_meV_per_atom": 82, "magnetic_order": "none"}, "notes_on_the_results": {"notes": ["Within 1.5 eV of the Fermi level the density of states, per eV and atom and averaged over about 0.1 eV, is highest (1.19) at −0.45 eV. It stays above half of that from −1.93 to +0.23 eV, which reaches beyond those 1.5 eV. Within 1.5 eV of the Fermi level it is lowest (0.34) at +0.85 eV."]}, "run_times": {"this_property": ["Our DFT code, r²SCAN single point with density of states (5 atoms, 8×8×8 k-mesh, 15×15×15 k-mesh for the density of states): 20 s on 4 vCPUs (AMD EPYC)."]}}